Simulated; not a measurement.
{"formula": "Sr2CaBN3", "space_group": "P4/mmm", "property": "Seebeck coefficient against doping and temperature", "of": {"carriers": "holes"}, "method": {"name": "Boltzmann equation at a constant relaxation time, on HSE06's bands with spin–orbit coupling, as our own script fitted them to its levels and r²SCAN's", "program": "The DFT code and BoltzTraP2 26.3.1", "known_error": "In our only tests with gaps over 1 eV in r²SCAN, on three oxides and TiCoSb, whose gaps reach 2.2 eV, it fell short of all 14 measured coefficients, typically by a third. Our checks add no k-points between the lines that a note describes, so a value can occasionally be off by several times what they show, above all where many bands cross near an edge, as in a supercell."}, "notes": ["Each mass is that of one parabolic band with as many holes and the same conductivity or Seebeck coefficient.", "While one sign of carrier conducts, the coefficient depends on how the relaxation time changes with energy, and not on its length. The second set of values has scattering in proportion to the density of states, which in doped crystals missed measurements by more, nearly always falling short, and sometimes had the wrong sign.", "The highest power factor is sought among the dopings of 10¹⁷ to 10²¹ per cm³ that give the coefficient the carriers' own sign, and leave the Fermi level within 0.5 eV of the gap.", "Doping only moves the Fermi level in the static crystal's bands, which is crude at 10²¹ per cm³. Phonon drag and polarons are left out, and whether the crystal can be so doped or so heated isn't calculated.", "The remaining notes are on the crystal's structure and ground state.", "The gap in r²SCAN is typically 20 to 30% too narrow, by our tests."], "caution": "Some of these results are doubtful; see the notes after them.", "structure": {"cell": {"a": 3.716, "c": 8.379}, "sites": [["Sr", "2g", 0, 0, 0.2849], ["Ca", "1c", 0.5, 0.5, 0], ["B", "1d", 0.5, 0.5, 0.5], ["N", "1a", 0, 0, 0], ["N", "2h", 0.5, 0.5, 0.3392]], "relaxed_in": "r²SCAN", "starting_structure": "a calculated one, made by putting other elements into a structure from the Materials Project or the Crystallography Open Database and relaxing it with the learned potential PET-OMat"}, "values": {"net_doping_per_cm3": [1e+18, 1e+19, 1e+20, 1e+21], "seebeck_coefficient_microvolt_per_K": {"300 K": [598, 400, 206, 43], "600 K": [664, 466, 268, 82], "900 K": [700, 502, 304, 113]}, "seebeck_coefficient_with_scattering_by_density_of_states_microvolt_per_K": {"300 K": [565, 369, 186, 34], "600 K": [645, 447, 251, 67], "900 K": [680, 482, 284, 91]}, "seebeck_coefficient_by_axis_microvolt_per_K": {"a": {"300 K": [598, 400, 206, 43], "600 K": [664, 466, 268, 82], "900 K": [700, 502, 304, 112]}, "c": {"300 K": [null, null, null, null], "600 K": [null, null, null, null], "900 K": [null, null, null, null]}}, "conductivity_over_relaxation_time_1e18_per_ohm_m_s": {"300 K": [0.031, 0.31, 3.1, 29], "600 K": [0.03, 0.3, 3.0, 28], "900 K": [0.029, 0.29, 2.9, 26]}, "conductivity_over_relaxation_time_by_axis_1e18_per_ohm_m_s": {"a": {"300 K": [0.047, 0.47, 4.7, 44], "600 K": [0.046, 0.46, 4.5, 42], "900 K": [0.044, 0.44, 4.3, 40]}, "c": {"300 K": [null, null, null, null], "600 K": [null, null, null, null], "900 K": [null, null, null, null]}}, "undoped_seebeck_coefficient_microvolt_per_K": {"900 K": -403}, "undoped_seebeck_coefficient_with_scattering_by_density_of_states_microvolt_per_K": {"900 K": -912}, "undoped_seebeck_coefficient_by_axis_microvolt_per_K": {"a": {"900 K": -39}, "c": {"900 K": -1040}}, "undoped_conductivity_over_relaxation_time_1e18_per_ohm_m_s": {"900 K": 0.00021}, "undoped_conductivity_over_relaxation_time_by_axis_1e18_per_ohm_m_s": {"a": {"900 K": 0.0002}, "c": {"900 K": 0.00023}}, "undoped_carriers_of_each_sign_per_cm3": {"900 K": 2000000000000000.0}, "fermi_level_below_the_valence_band_top_eV": {"300 K": [-0.11, -0.05, 0.01, 0.18], "600 K": [-0.28, -0.16, -0.03, 0.17], "900 K": [-0.46, -0.28, -0.1, 0.16]}, "conductivity_mass_in_electron_masses": {"300 K": [0.9, 0.9, 0.9, 0.97], "600 K": [0.92, 0.92, 0.93, 1.0], "900 K": [0.97, 0.97, 0.98, 1.1]}, "seebeck_mass_in_electron_masses": {"300 K": [2.2, 2.2, 2.2, 1.4], "600 K": [1.9, 1.9, 1.8, 1.4], "900 K": [1.7, 1.7, 1.6, 1.4]}, "highest_power_factor_over_relaxation_time_1e10_W_per_m_K2_s": {"300 K": 14, "600 K": 27, "900 K": 39}, "doping_at_that_power_factor_per_cm3": {"300 K": 2e+20, "600 K": 3e+20, "900 K": 5e+20}, "seebeck_coefficient_at_that_power_factor_microvolt_per_K": {"300 K": 160, "600 K": 170, "900 K": 174}, "gap_of_these_bands_eV": 1.69}, "ground_state": {"method": "r²SCAN", "program": "dft", "energy_above_hull_meV_per_atom": 18, "magnetic_order": "none"}, "notes_on_the_results": {"notes": ["The bands are r²SCAN's, corrected by a fit to HSE06's own levels at 63 k-points. Near the edges the fit misses a point that is left out of it by about 2 meV, on average.", "The bands have a gap of 1.69 eV, against a gap of 1.22 eV in r²SCAN with spin–orbit coupling.", "Within 0.3 eV of their top, the valence bands have maxima at Z (one valley) and at Z (one valley, 0.03 eV lower). Valleys with a barrier of under 15 meV between them count as one. Where two bands cross, the interpolation can make the crossing look like a valley.", "The sums count the calculated bands' states within 1.2 eV of the band edges, with BoltzTraP2's limit on the Fermi function's argument (fd._FD_XMAX) set to 60. For the second set, our script finds the mean squared velocity at each energy in bins of 0.005 meV, on up to eight randomly shifted k-meshes.", "BoltzTraP2 interpolated the bands from 228 k-points that symmetry leaves distinct, and misses further points near the edges by about 1 meV. The crystal's lattice planes lie up to 8.4 Å apart, so each k-point near a band edge was put on a line of 12 across the zone, at right angles to those planes. As a check, the sums were repeated with lines of half as many, and with a Fourier series that is smoother from one line to the next, each time with other random shifts. That changes the given tables of Seebeck coefficients and conductivities by 5% or less, with a coefficient's size taken as at least 86 μV/K and at most 500. The values along an axis are null wherever it conducts under 2% as well as the best, since the fit's errors of a few meV can exceed the bands' own dispersion along it.", "The undoped values hang on the gap, and the coefficient above all on the assumption that electrons and holes have the same relaxation time. At 900 K they hold only for a perfect crystal, since a real one's defects can outnumber so few carriers. At 300 and 600 K so few carriers cross the gap that they aren't given.", "The values without an axis are for grains of all orientations side by side. It can conduct under 5% as well along c as it does at best, so the coefficient there is of little use."]}, "run_times": {"this_property": ["r²SCAN+SOC single point with band energies, 3 runs (7 atoms, 72 k-points): from 9 s (bands at 40 k-points) to 14 s (bands at 56 k-points) on 16 vCPUs (Intel Xeon), summing to 36 s.", "r²SCAN+SOC single point with band energies, 2 runs (7 atoms, 72 k-points): 10 s (bands at 4 k-points) and 12 s (bands at 15 k-points) on 4 vCPUs (Intel Xeon).", "Gaussian-process model of a hybrid's correction to the bands, 3 runs: 1 s each on 4 vCPUs (Intel Xeon), summing to 3 s.", "HSE06+SOC single point with band energies, 2 runs (7 atoms, 64 k-points, light settings): 38 s (bands at 28 k-points) and 57 s (bands at 20 k-points) on 16 vCPUs (Intel Xeon).", "r²SCAN+SOC single point with band energies (7 atoms, 72 k-points, bands at 110 k-points): 24 s on 16 vCPUs (Intel Xeon).", "BoltzTraP2, band interpolation and Boltzmann transport, 3 runs (7 atoms, 6 bands): from 7 s (228 irreducible k-points) to 9 s (165 irreducible k-points) on 4 vCPUs (AMD EPYC), summing to 25 s.", "BoltzTraP2, band interpolation and search for valleys (7 atoms, 6 bands, 124 irreducible k-points): 3 s on 4 vCPUs (AMD EPYC).", "Together these used 45 vCPU-minutes."]}}